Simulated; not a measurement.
{"formula": "PtCu6Zn2", "space_group": "C2/m", "property": "optical response and colour of a metal", "method": {"name": "r²SCAN", "program": "dft", "known_error": "In our tests on 21 metals, its reflectance near 633 nm missed the measured one by 4 percentage points in the median, but by 19 to 28 in copper, TiN and AuAl₂, and in an earlier test by 38 in VN."}, "notes": ["The spectrum is that of independent particles, without local fields or spin–orbit coupling. The free electrons' damping isn't calculated, but taken as 0.1 eV. The transitions between bands are smeared by 0.1 eV, and their lifetimes, which would smooth peaks and dips, are left out.", "A reflectance is a flat surface's at normal incidence, and the colour is that of its mirror reflection in daylight. They and ε are means over polarisations. The film is free-standing and has that mean ε, and the sunlight is AM1.5G. The sphere is far smaller than the wavelength, and a value for a range is a mean over photon energy.", "r²SCAN puts the filled d bands of Cu too high, so any transitions from them begin too low, in a true metal by some tenths of an eV.", "The lowest plasmon is taken as the first energy at which ε₁ rises through zero with an ε₂ under 2, or under 5 if that zero is sharp."], "structure": {"cell": {"a": 8.213, "b": 3.693, "c": 7.758, "beta": 109.16}, "sites": [["Pt", "2a", 0, 0, 0], ["Cu", "4i", 0.0021, 0, 0.3418], ["Cu", "4i", 0.3345, 0, 0.4468], ["Cu", "4i", 0.336, 0, 0.1198], ["Zn", "4i", 0.3284, 0, 0.773]], "relaxed_in": "r²SCAN", "starting_structure": "a calculated one from the Alexandria database"}, "values": {"unscreened_plasma_energy_of_free_electrons_eV": 7.2, "least_unscreened_plasma_energy_over_polarisations_eV": 5.87, "polarisation_of_plasmon_and_onset": "in the direction in which the crystal conducts best", "lowest_plasmon_eV": null, "interband_onset_eV": null, "reflectance_percent": {"450 nm": 55, "550 nm": 65, "633 nm": 76, "650 nm": 78}, "permittivity_at_633_nm": {"ε1": -13, "ε2": 7.9}, "interband_ε2": {"0.5 eV": 112, "0.75 eV": 50, "1 eV": 27, "1.25 eV": 14, "1.5 eV": 8.5, "2 eV": 7.4, "3 eV": 7.3, "5 eV": 6.5}, "plasmonic_quality_−ε1/ε2_at_633_nm": 1.6, "colour_CIELAB": {"L*": 85, "a*": 4, "b*": 10, "C*": 11}, "sunlight_absorbed_by_an_opaque_piece_percent": 22, "daylight_through_a_10_nm_film_percent": 39, "width_of_hyperbolic_range_eV": 0.0, "absorption_of_a_small_sphere_in_water_um2_per_um3": {"400 to 700 nm": 26, "700 to 1350 nm": 1.8}, "mean_interband_ε2_from_800_to_2500_nm": 35}, "ground_state": {"method": "r²SCAN", "program": "dft", "energy_above_hull_meV_per_atom": 27, "magnetic_order": "none"}, "notes_on_the_results": {"notes": ["The free electrons' plasma energy is 7.20 eV (8.0 nearly perpendicular to the bc plane, 7.6 along b and 5.9 at 7° from c). The plasmon is given for light polarised in the direction in which the crystal conducts best. That polarisation's ε₁ first rises through zero at 10.19 eV, but with an ε₂ of 2.3 that is too damped to count as a plasmon. With such a loss a zero counts only if its width is under a fifth of its energy, and this one's width is more than that energy. That polarisation has no plasmon up to 24 eV.", "For light polarised in the direction in which the crystal conducts best, the ε₂ of the transitions between bands is already over 1 at 0.3 eV, the lowest energy that is looked at, so no onset is given.", "At 633 nm, depending on the polarisation, the reflectance runs from 75 to 77%, a contrast of 2 points.", "The absorption of a small sphere of it in water has no strong, clear peak between 0.5 and 5 eV, but rises to 73 μm² per μm³ by 5 eV. The sphere's plasmon needs ε₁ near −3.5 and a small ε₂."]}, "run_times": {"this_property": ["r²SCAN single point with independent-particle optics (9 atoms, 576 k-points, 288-point k-mesh for the optics, 121 bands, k·p interpolation between the k-points): 2.1 min on 4 vCPUs (AMD EPYC)."]}}